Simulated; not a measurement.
{"formula": "CsGa(SeO4)2", "space_group": "P-3", "property": "electric field gradients and quadrupole couplings", "method": {"name": "r²SCAN", "program": "dft", "known_error": "In our tests on 74 crystals, 83 quadrupole couplings of various elements lay typically 10% from the measured ones, and within 25% four times in five, though small ones can be far off."}, "notes": ["The gradients are for atoms at rest. Vzz is the tensor's principal value of largest size. A coupling is the size of eQVzz/h, for the isotope's tabulated quadrupole moment Q (Stone, IAEA, INDC(NDS)-0833, 2021). A site's number counts its element's sites in the structure's order.", "The remaining notes are on the crystal's structure and ground state.", "The gap in r²SCAN is typically 20 to 30% too narrow, by our tests."], "structure": {"cell": {"a": 4.98, "c": 9.105}, "sites": [["Cs", "1a", 0, 0, 0], ["Ga", "1b", 0, 0, 0.5], ["Se", "2d", "1/3", "2/3", 0.3141], ["O", "2d", "1/3", "2/3", 0.1364], ["O", "6g", 0.0377, 0.3344, 0.3716]], "relaxed_in": "r²SCAN", "starting_structure": "a calculated one, made by putting other elements into a structure from the Materials Project or the Crystallography Open Database and relaxing it with the learned potential PET-OMat"}, "values": {"sites": {"Cs": {"Vzz_1e21_V_per_m2": 5.91, "asymmetry": 0.0, "isotope": "133Cs", "quadrupole_coupling_size_MHz": 0.49, "highest_NQR_line_MHz": 0.105}, "Ga": {"Vzz_1e21_V_per_m2": -0.42, "asymmetry": 0.0, "Vzz_axis": "along c", "isotope": "69Ga", "quadrupole_coupling_size_MHz": 1.74, "highest_NQR_line_MHz": 0.872}, "Se": {"Vzz_1e21_V_per_m2": -6.72, "asymmetry": 0.0}, "O1": {"Vzz_1e21_V_per_m2": 17.9, "asymmetry": 0.0, "isotope": "17O", "quadrupole_coupling_size_MHz": 11.1, "highest_NQR_line_MHz": 3.33}, "O2": {"Vzz_1e21_V_per_m2": 17.9, "asymmetry": 0.27, "isotope": "17O", "quadrupole_coupling_size_MHz": 11.1, "highest_NQR_line_MHz": 3.28}}}, "ground_state": {"method": "r²SCAN", "program": "dft", "energy_above_hull_meV_per_atom": 0, "magnetic_order": "none"}, "notes_on_the_results": {"notes": ["By Löwdin's projections, Ga's p orbital along the axis of Vzz holds 0.42 electrons, and the two across it 0.41 each on average. These counts move charge from anions to cations, so they compare only between sites with like neighbours, and to about 0.03 electron. In our tests an imbalance of under 0.2 electron followed the gradient poorly."]}, "run_times": {"this_property": ["r²SCAN single point with electric field gradients (12 atoms, 243 k-points): 10 s on 4 vCPUs (AMD EPYC).", "r²SCAN single point (12 atoms, 243 k-points): 11 s on 4 vCPUs (AMD EPYC).", "Together these used 84 vCPU-seconds."]}}